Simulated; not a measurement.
{"formula": "Fr2YAgCl6", "space_group": "Fm-3m", "property": "relaxed structure and formation energy", "method": {"name": "r²SCAN+rVV10", "program": "dft", "known_error": "On compounds with a large volume per atom in our tests, it missed measured formation enthalpies by 0.06 eV per atom and volumes by 1.7% on average."}, "notes": ["A learned potential took the relaxation's first steps, and DFT finished it. No distortion of lower symmetry was looked for, except any that an order of spins or orbitals brings, so the crystal may be unstable against one.", "The values with spin–orbit coupling rest on a further run, with no atom moved. All the others leave it out.", "The hull is built from a list of measured and predicted phases of these elements, in the same method. Most of those were relaxed by a learned potential and then loosely by DFT, which in a few left the potential's cell as it was.", "Our list of phases has no other structure of this formula, so none was compared.", "Nearly all the compounds of Fr from which the hull is built are copies of like elements' compounds, so a missing competing phase is likelier than usual.", "Francium has no stable isotope, so this crystal is radioactive.", "r²SCAN+rVV10 puts Cu's and Ag's filled d levels too high, so such a compound's gap is typically 1 to 2 eV too narrow, and can close."], "structure": {"cell": {"a": 10.674}, "sites": [["Fr", "8c", 0.25, 0.25, 0.25], ["Ag", "4a", 0, 0, 0], ["Y", "4b", 0.5, 0.5, 0.5], ["Cl", "24e", 0.2542, 0, 0]], "relaxed_in": "r²SCAN+rVV10", "before_relaxation": {"source": "a guess, made by putting other elements into another crystal's structure, with its cell estimated from like compounds, by learned potentials and a fit to DFT's volumes", "space_group": "Fm-3m", "cell": {"a": 10.852}, "sites": [["Fr", "8c", 0.25, 0.25, 0.25], ["Ag", "4a", 0, 0, 0], ["Y", "4b", 0.5, 0.5, 0.5], ["Cl", "24e", 0.255, 0, 0]]}}, "values": {"formation_energy_eV_per_atom": -2.215, "energy_above_hull_meV_per_atom": 0, "band_gap_eV": 4.35, "gap_is_direct": false, "least_direct_gap_eV": 4.62, "density_g_per_cm3": 4.67, "volume_Å3_per_atom": 30.4, "magnetic_order": "none", "formation_energy_with_spin_orbit_eV_per_atom": -2.213, "band_gap_with_spin_orbit_eV": 4.31, "least_direct_gap_with_spin_orbit_eV": 4.58, "dimensions_of_bonding": 3, "is_polar": false, "nearest_neighbours_Å": {"Y–Cl": 2.62, "Ag–Cl": 2.71, "Fr–Cl": 3.77}, "neighbours": {"Fr": "12 Cl at 3.77 Å [FrCl₁₂ cuboctahedron]", "Ag": "6 Cl at 2.71 Å [AgCl₆ octahedron]", "Y": "6 Cl at 2.62 Å [YCl₆ octahedron]", "Cl": "1 Y at 2.62 Å, 1 Ag at 2.71 Å and 4 Fr at 3.77 Å"}, "lowest_mixture_of_other_formulas": [{"formula": "Fr2YCl5", "space_group": "Pnma", "share_of_atoms": 0.8, "formation_energy_eV_per_atom": -2.573, "structure_is_by_analogy": true}, {"formula": "AgCl", "space_group": "Fm-3m", "share_of_atoms": 0.2, "formation_energy_eV_per_atom": -0.673, "structure_is_from": "the Materials Project"}], "energy_above_that_mixture_meV_per_atom": -22}, "notes_on_the_results": {"notes": ["Through its 6 Cl, Ag shares corners with 6 Y. Through its 6 Cl, Y shares corners with 6 Ag. That count leaves out Fr.", "The formation energy is relative to bcc Fr (a calculated form, as the solid has never been made), fcc Ag, hcp Y (ferromagnetic in r²SCAN+rVV10, unlike the real metal; the moments lower that metal by about 40 meV per Y atom) and Cl₂ molecules.", "The relaxed crystal is itself among the listed phases, one built by analogy with a form of Cs₂AgYCl₆.", "No moments survive from a start with parallel spins.", "The band gap is indirect, from L to Γ. The least direct gap lies at L."]}, "run_times": {"relaxation_and_ground_state": ["The learned potential PET-MAD, first guess at the structure, which DFT may not use (10 atoms): 15 s on 4 vCPUs (Intel Xeon).", "r²SCAN+rVV10 single point, 3 runs (10 atoms): from 24 s (3×3×3 k-mesh) to 30 s (5×5×5 k-mesh) on 4 vCPUs (Intel Xeon), summing to 82 s.", "r²SCAN+rVV10 relaxation (10 atoms, 3×3×3 k-mesh, 5 steps): 98 s on 4 vCPUs (Intel Xeon).", "r²SCAN+rVV10 single point with band energies, 2 runs (10 atoms, 3×3×3 k-mesh): 14 s (bands at 5 k-points) and 17 s (bands at 21 k-points) on 4 vCPUs (Intel Xeon).", "r²SCAN+rVV10+SOC single point with band energies (10 atoms, 3×3×3 k-mesh, bands at 7 k-points): 44 s on 16 vCPUs (Intel Xeon).", "Together these used 27 vCPU-minutes."]}}